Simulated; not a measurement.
{"material": "amorphous C₅₄B₄₆ at 2.838 g/cm³", "family": "covalent amorphous films", "design": {"base": "B", "second": "C", "second_percent": 54, "third": null, "third_percent": 0, "fourth": null, "fourth_percent": 0, "packing": 96}, "nominal_atomic_percent": {"B": 46.0, "C": 54.0}, "method": "One cell of this glass, which learned potentials quenched from the melt and DFT then relaxed. One cell's values scatter about the glass's. Springs hindered gas molecules from forming while it was hot, and where there is Si they also hinder any O from bonding to C or H. The density is an input. So fast a quench leaves far more dangling bonds than a real film has, and the composition may really crystallise or unmix. VASP then calculated the cells in r²SCAN+rVV10 at one k-point, without spin. A cell counts as relaxed if no force is over 0.15 eV/Å. A learned potential proposes how the ions follow a strain or a field, and directions in which it slides are pinned. That can leave one cell's modulus a fifth too high. The moduli are Voigt's averages, an upper bound. Neighbours are counted within 0.4 Å of the sum of their covalent radii but not across four-membered rings, and their means are over the atoms other than hydrogen. The mean bond length averages each kind of bond's median, and leaves out bonds to hydrogen. The formation energy is from the elements' crystals and molecules, whose runs had their own cutoff and k-meshes, with no correction. The electrons' responses are plain r²SCAN's. The spectrum is of independent electrons on a finer mesh, with the empty bands raised by HSE06's shift. The index is at 633 nm, from ε∞ in a finite field, with that spectrum's dispersion. A defect's absorption can pull a cell's index below √ε∞.", "check_against_measurements": {"summary": "Against measurements on deposited films, at their measured densities, this method's mean error, and its root-mean-square error in a change, were: Young's modulus 15% high and 31% (9 cases, and 4 with no value); index 31% high and 76% (10 cases, and 7 with no value); dielectric constant κ 4% low and 23% (13 cases, and 1 with no value). Over amorphous materials of all sorts, they were 1% high and 2% for 50 bond lengths, and 1% high and 13% for 53 coordination numbers. The index did no better than predicting no change. No formation energy or thermal conductivity was compared.", "properties": {"Young's modulus": {"bar": "missed, with an error in a change of 31%, against a bar of 22% and 143% for predicting no change", "least_change_taken_as_resolved": "37%"}, "dielectric constant κ": {"bar": "missed, with an error in a change of 23%, against a bar of 15% and 40% for predicting no change", "least_change_taken_as_resolved": "27%"}, "mean bond length": {"bar": "missed, with an error in a change of 2.7% among films, against a bar of 2% and 22% for predicting no change", "least_change_taken_as_resolved": "4%"}, "mean coordination number": {"bar": "missed, with an error in a change of 13% (15% among films), against a bar of 10% and 69% for predicting no change", "least_change_taken_as_resolved": "17%"}}, "failed": {"refractive index": "an error in a change of 76%, against a bar of 3.5% and 18% for predicting no change"}}, "atoms_in_the_cell": {"B": 46, "C": 54}, "density_g_per_cm3": 2.838, "mean_coordination": 4.44, "mean_bond_length_angstrom": 1.628, "formation_energy_ev_per_atom": 0.438, "pressure_gpa": 13.859, "bulk_modulus_gpa": 300.955, "shear_modulus_gpa": 192.331, "hse06_gap_between_levels_at_gamma_ev": 0.743, "failures": ["It gave no response to a field. Its ε∞ was very uneven or far too large, as a level in the gap can make it, and is left out."], "structure_from_the_learned_potential": {"cubic_cell_side_angstrom": 8.752, "positions_angstrom": {"B": [[1.331, 0.671, 0.731], [3.973, 4.008, 8.518], [1.972, 4.606, 1.28], [1.495, 0.979, 2.492], [7.405, 1.614, 1.221], [4.88, 1.137, 1.251], [7.924, 6.138, 1.693], [6.655, 6.821, 7.432], [7.232, 7.846, 1.347], [5.395, 0.297, 8.375], [0.387, 2.407, 1.184], [4.82, 6.685, 1.503], [2.49, 7.445, 1.866], [5.872, 4.199, 0.955], [0.668, 2.63, 2.972], [6.422, 1.786, 7.493], [5.198, 1.022, 3.892], [8.095, 8.379, 8.7], [2.764, 2.455, 0.416], [2.255, 0.496, 7.299], [5.928, 0.172, 5.383], [7.027, 4.1, 2.439], [3.681, 2.739, 7.627], [4.632, 7.993, 6.297], [7.714, 4.648, 8.08], [3.153, 8.131, 4.799], [2.616, 6.241, 5.577], [7.074, 4.043, 5.119], [7.558, 2.575, 6.478], [5.547, 3.153, 8.384], [4.364, 4.82, 2.112], [7.277, 8.002, 4.701], [0.309, 5.927, 3.283], [7.412, 5.491, 3.432], [7.96, 1.989, 3.713], [8.621, 1.484, 7.393], [0.641, 1.144, 3.937], [2.936, 1.049, 5.408], [0.322, 6.961, 8.022], [4.777, 8.171, 4.359], [3.024, 6.37, 0.264], [2.574, 3.381, 6.032], [0.815, 3.902, 4.647], [3.235, 3.622, 3.631], [1.687, 4.824, 7.78], [0.555, 8.369, 3.203]], "C": [[4.197, 1.871, 6.421], [1.696, 3.865, 3.384], [0.453, 3.944, 7.942], [4.235, 6.081, 2.951], [5.728, 0.691, 2.489], [7.954, 2.798, 2.275], [5.5, 3.77, 2.328], [6.279, 6.618, 0.896], [7.045, 5.193, 0.742], [3.664, 2.102, 1.774], [6.101, 1.779, 0.299], [5.809, 4.185, 6.077], [0.684, 7.905, 6.531], [0.275, 2.946, 6.912], [3.614, 5.067, 5.898], [5.36, 6.644, 6.672], [2.032, 7.114, 6.71], [5.769, 2.146, 4.732], [6.552, 6.707, 3.896], [1.176, 2.881, 5.773], [1.359, 3.423, 0.47], [7.929, 0.298, 3.546], [3.102, 8.265, 6.43], [3.474, 4.965, 0.842], [2.269, 6.928, 4.279], [1.348, 1.389, 5.336], [5.011, 5.416, 6.227], [7.128, 2.537, 4.865], [8.315, 4.953, 4.817], [0.868, 0.62, 6.579], [1.833, 6.384, 8.04], [2.688, 0.859, 8.686], [4.239, 3.173, 2.595], [6.574, 3.637, 7.261], [8.744, 7.355, 0.987], [3.722, 7.601, 0.944], [3.636, 0.698, 3.935], [8.656, 1.12, 0.168], [5.201, 6.871, 3.672], [2.718, 6.373, 2.993], [3.677, 3.777, 5.039], [8.692, 7.313, 5.37], [7.975, 5.994, 7.236], [2.98, 1.161, 2.724], [6.542, 7.91, 8.586], [0.79, 7.175, 4.133], [5.285, 0.833, 6.755], [8.323, 6.014, 5.847], [1.12, 8.144, 1.689], [1.604, 5.251, 2.632], [3.951, 0.133, 0.325], [7.052, 0.308, 2.297], [3.052, 4.255, 7.203], [4.882, 3.02, 5.53]]}}, "structure_relaxed_by_dft": {"cubic_cell_side_angstrom": 8.752, "positions_angstrom": {"B": [[1.335, 0.603, 0.701], [3.847, 4.023, 8.492], [1.944, 4.562, 1.282], [1.478, 0.971, 2.498], [7.398, 1.591, 1.218], [4.931, 1.104, 1.221], [7.982, 6.092, 1.713], [6.674, 6.82, 7.403], [7.262, 7.828, 1.362], [5.424, 0.272, 8.361], [0.414, 2.324, 1.192], [4.915, 6.795, 1.684], [2.509, 7.455, 1.918], [5.864, 4.241, 0.954], [0.678, 2.588, 2.918], [6.41, 1.795, 7.495], [5.201, 1.039, 3.89], [8.124, 8.361, 8.726], [2.758, 2.422, 0.344], [2.258, 0.507, 7.292], [5.937, 0.135, 5.408], [7.048, 4.096, 2.348], [3.771, 2.77, 7.596], [4.623, 8.008, 6.358], [7.723, 4.659, 8.09], [3.103, 8.158, 4.765], [2.614, 6.234, 5.566], [7.08, 4.071, 5.121], [7.541, 2.608, 6.523], [5.48, 3.221, 8.412], [4.378, 4.897, 1.993], [7.251, 7.976, 4.724], [0.31, 5.908, 3.315], [7.383, 5.477, 3.431], [7.935, 1.978, 3.685], [8.611, 1.512, 7.402], [0.63, 1.138, 3.953], [2.939, 1.078, 5.408], [0.326, 6.974, 8.002], [4.772, 8.204, 4.324], [3.01, 6.392, 0.276], [2.553, 3.366, 5.99], [0.801, 3.912, 4.672], [3.184, 3.623, 3.582], [1.698, 4.874, 7.714], [0.545, 8.366, 3.195]], "C": [[4.205, 1.878, 6.395], [1.642, 3.847, 3.385], [0.48, 3.98, 7.969], [4.202, 6.026, 2.981], [5.734, 0.654, 2.493], [7.939, 2.773, 2.26], [5.453, 3.816, 2.342], [6.306, 6.634, 0.978], [7.086, 5.203, 0.771], [3.657, 2.013, 1.762], [6.082, 1.784, 0.316], [5.814, 4.208, 6.083], [0.672, 7.92, 6.534], [0.25, 2.962, 6.928], [3.602, 5.08, 5.873], [5.363, 6.668, 6.67], [2.042, 7.146, 6.673], [5.775, 2.195, 4.707], [6.532, 6.712, 3.905], [1.141, 2.886, 5.764], [1.354, 3.352, 0.505], [7.902, 0.28, 3.567], [3.097, 8.265, 6.387], [3.418, 4.998, 0.792], [2.268, 6.931, 4.273], [1.355, 1.401, 5.333], [4.998, 5.439, 6.222], [7.132, 2.572, 4.832], [8.327, 4.981, 4.806], [0.869, 0.639, 6.589], [1.852, 6.415, 8.021], [2.683, 0.812, 8.679], [4.229, 3.158, 2.564], [6.556, 3.659, 7.304], [0.018, 7.319, 1.002], [3.769, 7.628, 1.045], [3.636, 0.708, 3.95], [8.648, 1.083, 0.156], [5.176, 6.9, 3.621], [2.695, 6.33, 2.985], [3.673, 3.787, 4.995], [8.68, 7.318, 5.382], [7.98, 5.987, 7.243], [2.97, 1.125, 2.709], [6.545, 7.858, 8.604], [0.777, 7.178, 4.128], [5.312, 0.837, 6.734], [8.327, 6.015, 5.851], [1.124, 8.12, 1.69], [1.566, 5.225, 2.608], [3.962, 0.096, 0.307], [7.066, 0.297, 2.293], [3.01, 4.264, 7.134], [4.885, 3.041, 5.517]]}}, "run_times": ["melt and quenches on learned NEPs in LAMMPS, and an anneal on PET-MAD-S 1.6, 6 runs (100 atoms): 4,880 to 7,063 s each on 4 vCPUs (AMD EPYC).", "r²SCAN+rVV10 relaxation in VASP, 6 runs (100 atoms): 437 to 1,464 s each on 16 vCPUs (AMD EPYC).", "r²SCAN response to a field in VASP, with no result: 3,375 s on 16 vCPUs (AMD EPYC).", "r²SCAN+rVV10 elastic constants in VASP, with no result, 3 runs: 273 to 906 s each on 16 vCPUs (AMD EPYC, Intel Xeon).", "HSE06 levels in VASP, 3 runs (100 atoms): 42 to 52 s each on 16 vCPUs (AMD EPYC, Intel Xeon).", "r²SCAN optical spectrum in VASP, 3 runs (100 atoms): 200 to 290 s each on 16 vCPUs (AMD EPYC).", "r²SCAN response to a field in VASP, 2 runs (100 atoms): 788 to 809 s each on 16 vCPUs (AMD EPYC).", "r²SCAN+rVV10 force constants in VASP, with no result: 191 s on 16 vCPUs (AMD EPYC).", "r²SCAN+rVV10 force constants in VASP (100 atoms): 616 s on 16 vCPUs (AMD EPYC).", "r²SCAN+rVV10 elastic constants in VASP, 2 runs (100 atoms): 651 to 965 s each on 16 vCPUs (AMD EPYC, Intel Xeon)."]}